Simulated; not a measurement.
{"formula": "Pr2Pt3Si5", "space_group": "Ibam", "property": "electric field gradients and quadrupole couplings", "method": {"name": "r²SCAN", "program": "our DFT code", "known_error": "These runs use's own PAW data, which differ from the ground state's."}, "notes": ["The gradients are for atoms at rest. Vzz is the tensor's principal value of largest size. A site's number counts its element's sites in the structure's order.", "Spin–orbit coupling is left out, which can move the gradients at and beside Pt. In our tests it moved some heavy elements' by next to nothing, and Bi's in Bi₂Se₃ by over half.", "In our tests on five metals of lanthanides with 4f in the core, each relaxed in both codes, our DFT code's and VASP's gradients at atoms other than the lanthanide and Pt differed by up to a quarter, and small ones and their asymmetries by more.", "The remaining notes are on the crystal's structure and ground state.", "Pr is calculated as trivalent, with its 4f electrons held in the core, so their moment and levels are left out. Its PAW file is pslibrary's, regenerated with an added f projector that was set by agreement with VASP.", "The ground state's values with spin–orbit coupling are our DFT code's without it, plus the changes that VASP finds in r²SCAN, since our DFT code can't add it with our PAW files that hold 4f electrons in the core."], "caution": "Some of these results are doubtful; see the notes after them.", "values": {"sites": {"Pr": {"Vzz_1e21_V_per_m2": null}, "Pt1": {"Vzz_1e21_V_per_m2": -12.0, "asymmetry": 0.21, "Vzz_axis": "along a"}, "Pt2": {"Vzz_1e21_V_per_m2": -2.12, "asymmetry": 0.41, "Vzz_axis": "at 16° to its shortest bond (to Si)"}, "Si1": {"Vzz_1e21_V_per_m2": -1.85, "asymmetry": 0.59}, "Si2": {"Vzz_1e21_V_per_m2": -3.32, "asymmetry": 0.15}, "Si3": {"Vzz_1e21_V_per_m2": 2.49, "asymmetry": 0.81}}}, "structure": {"cell": {"a": 9.995, "b": 11.649, "c": 6.106}, "sites": [["Pr", "8j", 0.2333, 0.3712, 0], ["Pt", "4a", 0, 0, 0.25], ["Pt", "8j", 0.1103, 0.6355, 0], ["Si", "4b", 0.5, 0, 0.25], ["Si", "8g", 0, 0.2301, 0.25], ["Si", "8j", 0.1474, 0.1135, 0]], "relaxed_in": "r²SCAN", "starting_structure": "a calculated one from the Materials Project"}, "ground_state": {"method": "r²SCAN", "program": "our DFT code", "energy_above_hull_meV_per_atom": 0, "magnetic_order_without_4f_moments": "none"}, "notes_on_the_results": {"notes": ["In 10²¹ V/m², Vzz comes out as −6.01 (asymmetry 0.20) at Pr. That isn't given as a value, since the 4f electrons are frozen as a round shell, which leaves out their own gradient.", "At Pt2, a coarser mesh of k-points changes the gradient by 10%.", "By Löwdin's projections in our DFT code, Pt1's d orbitals hold 8.98 electrons, and dxy + dx²−y² − (dxz + dyz)/2 − dz² is +0.03, with z along the axis of Vzz; Pt2's d orbitals hold 8.91 electrons, and dxy + dx²−y² − (dxz + dyz)/2 − dz² is −0.03, with z along the axis of Vzz. These counts move charge from anions to cations, so they compare only between sites with like neighbours, and to about 0.03 electron. A positive imbalance makes Vzz more positive, but uneven p orbitals, which aren't counted, often outweigh it.", "The gradient at Pt1 and Pt2 is what is left of large parts that cancel.", "At Si1, Si2 and Si3, a coarser mesh of k-points may change the gradient by up to a quarter, or by 0.04 × 10²¹ V/m² where it is small.", "We haven't compared a gradient at Pt1 and Pt2 with measurement, so the known error doesn't cover it.", "Where the asymmetry is near 1, Vzz's sign and axis say little."]}, "run_times": {"this_property": ["Our DFT code, r²SCAN single point with electric field gradients (20 atoms, 576 k-points): 2.4 min on 4 vCPUs (Intel Xeon).", "Our DFT code, r²SCAN single point with electric field gradients on a coarser k-mesh as a check (20 atoms, 288 k-points): 85 s on 4 vCPUs (Intel Xeon).", "Our DFT code, r²SCAN single point (20 atoms, 288 k-points): 24 s on 16 vCPUs (AMD EPYC).", "Together these used 22 vCPU-minutes."]}}